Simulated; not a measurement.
{"formula": "Zr6IrAu", "space_group": "I4/mmm", "property": "Mössbauer parameters", "of": {"nucleus": "193Ir"}, "method": {"name": "r²SCAN", "program": "dft", "known_error": "These runs use's own PAW data, which differ from the ground state's."}, "notes": ["Spin–orbit coupling is left out, which can move the gradients at and beside Ir and Au. In our tests it moved some heavy elements' by next to nothing, and Bi's in Bi₂Se₃ by over half."], "values": {"sites": {"Ir": {"isomer_shift_mm_per_s": 1.91, "quadrupole_splitting_mm_per_s": -2.59, "Vzz_1e21_V_per_m2": -16.8, "asymmetry": 0, "Vzz_axis": "along c"}}}, "structure": {"cell": {"a": 4.736, "c": 14.866}, "sites": [["Zr", "4e", 0, 0, 0.2483], ["Zr", "8g", 0, 0.5, 0.1119], ["Ir", "2a", 0, 0, 0], ["Au", "2b", 0, 0, 0.5]], "relaxed_in": "r²SCAN", "starting_structure": "a calculated one from the Alexandria database"}, "ground_state": {"method": "r²SCAN", "program": "dft", "energy_above_hull_meV_per_atom": 85, "magnetic_order": "none"}, "notes_on_the_results": {"notes": ["The parameters are for atoms at rest. Velocities are for the γ ray of 73 keV. The splitting has the sign of eQVzz, for the ground level's tabulated quadrupole moment Q of +751 mb (Stone, IAEA, INDC(NDS)-0833, 2021).", "By Löwdin's projections in the DFT code, Ir's d orbitals hold 8.06 electrons, and dxy + dx²−y² − (dxz + dyz)/2 − dz² is +0.12, with z along the axis of Vzz. These counts move charge from anions to cations, so they compare only between sites with like neighbours, and to about 0.03 electron. A positive imbalance makes Vzz more positive, but uneven p orbitals, which aren't counted, often outweigh it.", "The isomer shift is against Ir metal, from the density at the nucleus by a straight line that is fitted to the measured shifts of 7 sites. So few sites make the known error itself unsure, and five of them are complex ions, which we calculated in salts of our own choice."]}, "run_times": {"this_property": ["r²SCAN single point with electric field gradients (8 atoms, 2,304 k-points): 51 s on 4 vCPUs (Intel Xeon).", "r²SCAN single point with electric field gradients on a coarser k-mesh as a check (8 atoms, 1,125 k-points): 46 s on 4 vCPUs (Intel Xeon).", "r²SCAN single point (8 atoms, 512 k-points): 20 s on 4 vCPUs (AMD EPYC).", "Together these used 7.8 vCPU-minutes."]}}